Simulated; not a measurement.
{"formula": "KCuC2", "space_group": "P4_2/mmc", "property": "Bader charges", "method": {"name": "r²SCAN, with Bader's analysis of the density", "program": "our DFT code", "known_error": "In our tests on over 100 crystals, our DFT code's and VASP's mean charges of an element differed by 0.01 e in the median, and by about 0.3 e at most, in perchlorates, where our DFT code's match a calculation with all the electrons."}, "notes": ["A Bader charge is not an oxidation state: in a salt it's usually smaller, and in an alloy it also counts how the atoms share the space.", "Our own script averages the atoms' charges, and gives any maximum of the density on a bond between two like atoms of a non-metal or metalloid to those atoms.", "The remaining notes are on the crystal's structure and ground state.", "In an intermetallic compound, boride, carbide or silicide of a transition metal, the gap in r²SCAN can be too wide as well as too narrow."], "values": {"mean_charges_e": {"K": 0.85, "Cu": 0.41, "C": -0.63}, "mean_basin_volumes_Å3": {"K": 23.7, "Cu": 26.8, "C": 19.6}}, "structure": {"cell": {"a": 4.879, "c": 7.565}, "sites": [["K", "2e", 0, 0, 0.25], ["Cu", "2b", 0.5, 0.5, 0], ["C", "4k", 0.1276, 0.5, 0.5]], "relaxed_in": "r²SCAN", "starting_structure": "a measured one from the Crystallography Open Database"}, "ground_state": {"method": "r²SCAN", "program": "our DFT code", "energy_above_hull_meV_per_atom": 261, "magnetic_order": "none"}, "run_times": {"this_property": ["Our DFT code, r²SCAN single point with Bader charges (8 atoms, 216 k-points): 8 s on 4 vCPUs (AMD EPYC)."]}}